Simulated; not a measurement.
{"formula": "CuInSb2Se5", "space_group": "Cmc2_1", "property": "Bader charges", "method": {"name": "r²SCAN+rVV10, with Bader's analysis of the density", "program": "our DFT code", "known_error": "In our tests on over 100 crystals, our DFT code's and VASP's mean charges of an element differed by 0.01 e in the median, and by about 0.3 e at most, in perchlorates, where our DFT code's match a calculation with all the electrons."}, "notes": ["Sites are numbered by element in the order of the structure's list, and are given only where an element's atoms differ by 0.05 e or more.", "A Bader charge is not an oxidation state: in a salt it's usually smaller, and in an alloy it also counts how the atoms share the space.", "Our own script averages the atoms' charges, and gives any maximum of the density on a bond between two like atoms of a non-metal or metalloid to those atoms.", "The values leave out spin–orbit coupling.", "The remaining notes are on the crystal's structure and ground state.", "r²SCAN+rVV10 puts Cu's and Ag's filled d levels too high, so such a compound's gap is typically 0.6 to 1.1 eV too narrow, and can close."], "structure": {"cell": {"a": 3.905, "b": 18.358, "c": 12.484}, "sites": [["Cu", "4a", 0, 0.0682, 0], ["In", "4a", 0, 0.2767, 0.4421], ["Sb", "4a", 0, 0.3981, 0.207], ["Sb", "4a", 0, 0.4061, 0.8025], ["Se", "4a", 0, 0.0051, 0.167], ["Se", "4a", 0, 0.1306, 0.4464], ["Se", "4a", 0, 0.189, 0.0748], ["Se", "4a", 0, 0.2082, 0.7778], ["Se", "4a", 0, 0.4622, 0.3993]], "relaxed_in": "r²SCAN+rVV10", "starting_structure": "a calculated one from the Alexandria database"}, "values": {"mean_charges_e": {"Cu": 0.42, "In": 1.15, "Sb": 0.99, "Se": -0.71}, "charges_of_unlike_sites_e": {"Se1": -0.7, "Se2": -0.69, "Se3": -0.73, "Se4": -0.78, "Se5": -0.63}, "mean_basin_volumes_Å3": {"Cu": 14.2, "In": 18.0, "Sb": 24.3, "Se": 28.6}}, "ground_state": {"method": "r²SCAN+rVV10", "program": "our DFT code", "energy_above_hull_meV_per_atom": 62, "magnetic_order": "none"}, "run_times": {"this_property": ["Our DFT code, r²SCAN+rVV10 single point with Bader charges (18 atoms, 80 k-points): 30 s on 16 vCPUs (AMD EPYC)."]}}